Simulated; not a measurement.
{"formula": "K2PtU3O12", "space_group": "R-3m", "property": "relaxed structure and formation energy", "method": {"name": "r²SCAN", "program": "dft", "known_error": "On compounds of Pa to Cm in our tests, with or without rVV10, it missed over 50 measured formation enthalpies by 0.07 to 0.08 eV per atom and 147 volumes by 2.2% on average. Its competing phases and elements may have used any of our builds. Put on one zero, their energies agreed within 0.13 meV per atom in nine of ten, but about one magnetic run in fifty ended in another state."}, "notes": ["A learned potential took the relaxation's first steps, and DFT finished it. No distortion of lower symmetry was looked for, except any that an order of spins or orbitals brings, so the crystal may be unstable against one.", "The values with spin–orbit coupling rest on a further run, with no atom moved. All the others leave it out. With Pa to Cm we haven't tested the coupling's effect on the formation energy against measurement, and it can differ much between functionals and between programs.", "The hull is built from a list of measured and predicted phases of these elements, in the same method. Most of those were relaxed by a learned potential and then loosely by DFT, which in a few left the potential's cell as it was.", "In our tests the cohesive energies of 22 transition metals missed by 0.4 eV per atom on average, and a compound carries its elements' errors in proportion.", "In our tests the cohesive energies of Th to Cm missed by up to 1 eV per atom.", "A label such as O1 counts that element's sites, in the structure's order.", "The formation energy is relative to bcc K, fcc Pt, α-U and O₂ molecules.", "Our list of phases has no other structure of this formula, so none was compared.", "Uranium has no stable isotope, so this crystal is radioactive.", "Where empty 5f levels set the gap, that in r²SCAN can be far narrower than a hybrid functional's, and we haven't tested it against measurement.", "With spin–orbit coupling a gap in r²SCAN is usually too narrow, so it needn't be nearer the real one than the gap without."], "structure": {"cell": {"a": 7.882, "c": 17.933}, "sites": [["K", "6c", 0, 0, 0.3443], ["Pt", "3a", 0, 0, 0], ["U", "9d", 0.5, 0, 0.5], ["O", "18h", 0.1212, 0.8788, 0.9394], ["O", "18h", 0.124, 0.876, 0.1968]], "relaxed_in": "r²SCAN", "before_relaxation": {"source": "a calculated one from the Alexandria database", "space_group": "R-3m", "cell": {"a": 7.921, "c": 18.155}, "sites": [["K", "6c", 0, 0, 0.3483], ["Pt", "3a", 0, 0, 0], ["U", "9d", 0.5, 0, 0.5], ["O", "18h", 0.122, 0.878, 0.9391], ["O", "18h", 0.1246, 0.8754, 0.1958]]}}, "values": {"formation_energy_eV_per_atom": -2.631, "energy_above_hull_meV_per_atom": 73, "cohesive_energy_eV_per_atom": 5.85, "band_gap_eV": 1.45, "gap_is_direct": false, "least_direct_gap_eV": 1.48, "density_g_per_cm3": 6.09, "volume_Å3_per_atom": 17.87, "magnetic_order": "none", "formation_energy_with_spin_orbit_eV_per_atom": -2.684, "band_gap_with_spin_orbit_eV": 1.24, "least_direct_gap_with_spin_orbit_eV": 1.24, "dimensions_of_bonding": 3, "is_polar": false, "nearest_neighbours_Å": {"Pt–O": 1.98, "U–O": 2.0, "K–O": 3.14}, "neighbours": {"K": "9 O (3 at 3.14, 3 at 3.17 and 3 at 3.64 Å) [6 more O at 4.09 Å]", "Pt": "6 O at 1.98 Å [PtO₆ octahedron]", "U": "6 O (2 at 2.00 and 4 at 2.12 Å) [UO₆ octahedron]", "O1": "1 Pt at 1.98 Å, 1 U at 2.00 Å and 1 K at 3.17 Å", "O2": "2 U at 2.12 Å (137° apart) and 2 K at 3.14 and 3.64 Å"}, "shortest_distances_of_other_pairs_Å": {"Pt–U": 3.76, "K–U": 3.91, "U–U": 3.94}, "lowest_mixture_of_other_formulas": [{"formula": "K2U2O7", "space_group": "Imma", "share_of_atoms": 0.611, "formation_energy_eV_per_atom": -3.077, "structure_is_by_analogy": true}, {"formula": "UO3", "space_group": "I4/mmm", "share_of_atoms": 0.222, "formation_energy_eV_per_atom": -3.24, "structure_is_from": "our own calculations"}, {"formula": "PtO2", "space_group": "Pnnm", "share_of_atoms": 0.167, "formation_energy_eV_per_atom": -0.625, "structure_is_from": "the Materials Project"}], "energy_above_that_mixture_meV_per_atom": 73}, "notes_on_the_results": {"notes": ["Through its 6 O, Pt shares corners with 6 U. Through its 6 O, U shares corners with 2 Pt and 4 U (U–O–U 137°). That count leaves out K.", "No moments survive from a start with parallel spins.", "The band gap is indirect, from the zone-boundary point k = (0, 0, 1.5) to Γ. The least direct gap lies at the zone-boundary point k = (0, 0, 1.5). Here k is in the reciprocal axes of the conventional cell."]}, "run_times": {"relaxation_and_ground_state": ["The learned potential PET-OMat, first guess at the structure, which DFT may not use (18 atoms): 6 s on 4 vCPUs (AMD EPYC).", "r²SCAN single point, 3 runs (18 atoms): from 9 s (3×3×3 k-mesh) to 19 s (3×3×3 k-mesh, spin-polarised) on 4 vCPUs (Intel Xeon), summing to 40 s.", "r²SCAN relaxation (18 atoms, 3×3×3 k-mesh, 7 steps): 71 s on 4 vCPUs (Intel Xeon).", "r²SCAN single point with band energies (18 atoms, 3×3×3 k-mesh, bands at 50 k-points): 7 s on 16 vCPUs (Intel Xeon).", "r²SCAN single point with band energies (18 atoms, 3×3×3 k-mesh, bands at 13 k-points): 13 s on 4 vCPUs (Intel Xeon).", "r²SCAN+SOC single point with band energies, 2 runs (18 atoms, 3×3×3 k-mesh): 10 s (bands at 8 k-points) and 14 s (with a search for the band edges over many further k-points) on 16 vCPUs (Intel Xeon).", "Together these used 17 vCPU-minutes."]}}